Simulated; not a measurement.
{"formula": "Sm2Co(SO4)2(TeO3)2", "space_group": "P-1", "property": "orbital make-up of the electronic states", "method": {"name": "r²SCAN+U (U = 2.3 eV on Co), with Löwdin's projections of the states", "program": "our DFT code", "known_error": "In our tests on eleven compounds of Cr to Ni, VASP's U, which acts on other orbitals than our DFT code's, gave the d states 1 to 9 points more of the valence edge, in one made the lowest empty state another band's, and moved the d states' centre up by up to 0.4 eV and the anion's p down by up to 0.6 in the five where those were compared, while another choice of orbitals often changes a share by 10 to 60% of itself."}, "notes": ["Our DFT code projects the states on free atoms' orbitals, made orthogonal by Löwdin's method, and our own script averages over energy, so counts and shares are approximate.", "A shell's centre is the mean energy of the middle 80% of its filled states, over all its element's atoms, and its marks are the means around their 10% and 90% points. Its count includes its share of the bonds, so a formally empty shell has one too.", "What a shell has below the lowest energy that is counted, as in the 2s bands of N, O and F, is left out, so its count can be short.", "Energies are from the valence-band top, and states are counted down to −12 eV, or −17 for Te 5s. A shell may have gaps between its marks, so its centre is a mean and needn't be a level. Weight in a distant band can pull a mark far out, and the centre too.", "The U lowers the filled states of the shell that it acts on and raises the empty ones, so these figures depend on its size.", "The shares of the highest filled and the lowest empty state are means over any states that are degenerate with them. Those within 0.3 eV can differ, since a flatter band nearby can outweigh that state.", "The rest of the states lies in shells that aren't named, such as most elements' outer s, or in no orbital, as between the atoms. Most metals' empty p shells aren't projected on, so their neighbours' counts and shares take in part of that weight.", "The d shell of Sm is wide enough to take in part of the neighbours' states, so its weight in the filled states can be too high.", "These states are calculated without spin–orbit coupling, which would split Te 5p.", "The remaining notes are on the crystal's structure and ground state.", "Sm is calculated as trivalent, with its 4f electrons held in the core, so their moment and levels are left out. Its PAW file is pslibrary's, regenerated with an added f projector that was set by agreement with VASP.", "Sm's empty 4f level may really lie below the conduction band, and narrow the gap.", "VASP's runs for spin–orbit coupling didn't start from the ground state's filling of the orbitals, and with a U they may have ended in others.", "In our tests on oxides, the gap in r²SCAN with a U missed measured ones by 0.5 eV on average, and was about as often too wide as too narrow.", "The ground state's values with spin–orbit coupling are our DFT code's without it, plus the changes that VASP finds in r²SCAN+U, since our DFT code can't add it with our PAW files that hold 4f electrons in the core.", "r²SCAN+U can choose the wrong magnetic order, or give one to a crystal that really has none."], "caution": "The crystal's structure or ground state is in some doubt; see the notes after the results.", "structure": {"cell": {"a": 5.333, "b": 7.908, "c": 8.184, "alpha": 64.69, "beta": 72.67, "gamma": 86.44}, "sites": [["Sm", "2i", 0.0861, 0.2503, 0.5179], ["Co", "1a", 0, 0, 0], ["Te", "2i", 0.4808, 0.7313, 0.1572], ["S", "2i", 0.2239, 0.7528, 0.7519], ["O", "2i", 0.0791, 0.5945, 0.7616], ["O", "2i", 0.1234, 0.778, 0.9273], ["O", "2i", 0.1789, 0.9213, 0.5875], ["O", "2i", 0.2524, 0.9234, 0.1646], ["O", "2i", 0.2535, 0.5655, 0.3926], ["O", "2i", 0.2798, 0.1913, 0.7556], ["O", "2i", 0.4928, 0.2752, 0.2827]], "relaxed_in": "r²SCAN+U (U = 2.3 eV on Co)", "starting_structure": "a calculated one from the Materials Project"}, "values": {"filled_shells": {"Sm 5d": {"electrons_per_atom": 1.1, "centre_eV": -4.06, "lower_mark_eV": -7.9, "upper_mark_eV": -1.7}, "Co 3d": {"electrons_per_atom": 7.2, "centre_eV": -2.26, "lower_mark_eV": -5.1, "upper_mark_eV": -0.1}, "Te 5s": {"electrons_per_atom": 1.3, "centre_eV": -8.34, "lower_mark_eV": -10.0, "upper_mark_eV": -1.5}, "Te 5p": {"electrons_per_atom": 1.9, "centre_eV": -4.41, "lower_mark_eV": -5.8, "upper_mark_eV": -1.5}, "S 3p": {"electrons_per_atom": 1.2, "centre_eV": -7.13, "lower_mark_eV": -7.7, "upper_mark_eV": -4.9}, "O 2p": {"electrons_per_atom": 4.9, "centre_eV": -3.38, "lower_mark_eV": -7.2, "upper_mark_eV": -1.3}}, "shares_within_0.3_eV_of_the_valence_band_top_percent": {"Co 3d": 62, "O 2p": 33, "Te 5p": 1, "Sm 5d": 1, "the rest": 2}, "shares_within_0.3_eV_of_the_conduction_band_bottom_percent": {"Co 3d": 90, "Te 5p": 4, "O 2p": 3, "Sm 5d": 1, "the rest": 2}, "shares_of_the_highest_filled_state_percent": {"Co 3d": 66, "O 2p": 29, "Te 5p": 2, "Sm 5d": 1, "Te 5s": 1, "the rest": 1}, "shares_of_the_lowest_empty_state_percent": {"Co 3d": 84, "Te 5p": 10, "O 2p": 2, "Sm 5d": 1, "the rest": 3}, "other_spins_edge_below_the_valence_band_top_eV": 0.07, "other_spins_edge_above_the_conduction_band_bottom_eV": 0.38, "top_and_bottom_have_opposite_spins": false}, "ground_state": {"method": "r²SCAN+U", "program": "our DFT code", "energy_above_hull_meV_per_atom": 0, "magnetic_order_without_4f_moments": "ferromagnetic", "kind_of_order_is_decided_in_this_method": false}, "notes_on_the_results": {"notes": ["The remaining notes are on the crystal's structure and ground state.", "The magnetic order is undecided, since the lowest states are too close to rank with confidence.", "The gap depends on the order: in r²SCAN+U and on the same k-points, another state, with opposed spins and no net moment, has a gap that is 0.08 eV wider.", "The electrons with a U may settle in several states, and this is the lowest that a search found in this cell."]}, "run_times": {"this_property": ["Our DFT code, r²SCAN+U single point with density of states (21 atoms, 80 k-points, 704-point k-mesh for the density of states, spin-polarised): 4.7 min on 16 vCPUs (AMD EPYC)."]}}